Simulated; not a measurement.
{"formula": "La8As3SeS4", "space_group": "R-3m", "property": "relaxed structure and formation energy", "method": {"name": "r²SCAN+rVV10", "program": "dft"}, "notes": ["A learned potential took the relaxation's first steps, and DFT finished it. No distortion of lower symmetry was looked for, except any that an order of spins or orbitals brings, so the crystal may be unstable against one.", "The hull is built from a list of measured and predicted phases of these elements, in the same method. Most of those were relaxed by a learned potential and then loosely by DFT, which in a few left the potential's cell as it was.", "The states at the Fermi level are averaged over about 0.1 eV.", "A label such as La1 counts that element's sites, in the structure's order.", "The formation energy is relative to double hcp La, grey As, trigonal Se and orthorhombic S₈.", "Our list of phases has no other structure of this formula, so none was compared."], "structure": {"cell": {"a": 8.524, "c": 20.716}, "sites": [["La", "6c", 0, 0, 0.2512], ["La", "18h", 0.1645, 0.8355, 0.0812], ["As", "9d", 0.5, 0, 0.5], ["Se", "3b", 0, 0, 0.5], ["S", "3a", 0, 0, 0], ["S", "9e", 0.5, 0, 0]], "relaxed_in": "r²SCAN+rVV10", "before_relaxation": {"source": "a calculated one from the Alexandria database", "space_group": "R-3m", "cell": {"a": 8.542, "c": 20.797}, "sites": [["La", "6c", 0, 0, 0.2514], ["La", "18h", 0.1646, 0.8354, 0.081], ["As", "9d", 0.5, 0, 0.5], ["Se", "3b", 0, 0, 0.5], ["S", "3a", 0, 0, 0], ["S", "9e", 0.5, 0, 0]]}}, "values": {"formation_energy_eV_per_atom": -2.229, "energy_above_hull_meV_per_atom": 4, "cohesive_energy_eV_per_atom": 5.86, "band_gap_eV": 0.0, "states_at_fermi_level_per_eV_per_atom": 0.34, "unenhanced_sommerfeld_coefficient_mJ_per_K2_per_mol_of_atoms": 0.81, "density_g_per_cm3": 5.9, "volume_Å3_per_atom": 27.16, "magnetic_order": "none", "dimensions_of_bonding": 3, "is_polar": false, "nearest_neighbours_Å": {"La–S": 2.95, "La–As": 3.02, "La–Se": 3.06}, "neighbours": {"La1": "3 S at 2.99 Å and 3 As at 3.02 Å [LaS₃As₃ octahedron]", "La2": "3 S (1 at 2.95 and 2 at 2.99 Å), 2 As at 3.02 Å and 1 Se at 3.06 Å [LaS₃As₂Se octahedron]", "As": "6 La at 3.02 Å", "Se": "6 La at 3.06 Å", "S1": "6 La at 2.95 Å", "S2": "6 La at 2.99 Å"}, "lowest_mixture_of_other_formulas": [{"formula": "La3AsS2", "space_group": "Immm", "share_of_atoms": 0.375, "formation_energy_eV_per_atom": -2.275, "structure_is_from": "Alexandria"}, {"formula": "La3As2Se", "space_group": "Immm", "share_of_atoms": 0.375, "formation_energy_eV_per_atom": -2.037, "structure_is_from": "Alexandria"}, {"formula": "LaS", "space_group": "Fm-3m", "share_of_atoms": 0.25, "formation_energy_eV_per_atom": -2.466, "structure_is_from": "the Materials Project"}], "energy_above_that_mixture_meV_per_atom": 4}, "notes_on_the_results": {"notes": ["Through its 3 As and 3 S, La1 shares edges with 12 La, and corners with 6 La (La–S/As–La 180°). Through its 2 As, 1 Se and 3 S, La2 shares edges with 12 La, and corners with 6 La (La–S/As/Se–La 180°).", "No lower state came from starting with parallel spins."], "on_the_method": {"known_error": "On compounds with a large volume per atom in our tests, it missed measured formation enthalpies by 0.06 eV per atom and volumes by 1.7% on average. Its competing phases and elements may have used any of our builds. Put on one zero, their energies agreed within 0.13 meV per atom in nine of ten, but about one magnetic run in fifty ended in another state."}}, "run_times": {"relaxation_and_ground_state": ["The learned potential PET-MAD, first guess at the structure, which DFT may not use (16 atoms): 14 s on 4 vCPUs (AMD EPYC).", "r²SCAN+rVV10 single point, 2 runs (16 atoms): 17 s (80 k-points, light settings) and 38 s (3×3×3 k-mesh, spin-polarised) on 4 vCPUs (AMD EPYC).", "r²SCAN+rVV10 single point, 3 runs (16 atoms): from 9 s (80 k-points, spin-polarised, light settings) to 20 s (8×8×8 k-mesh) on 16 vCPUs (AMD EPYC), summing to 39 s.", "r²SCAN+rVV10 relaxation (16 atoms, 108 k-points, 4 steps): 14 s on 16 vCPUs (AMD EPYC).", "r²SCAN+rVV10 single point with band energies (16 atoms, 5×5×5 k-mesh, bands at 65 k-points): 19 s on 16 vCPUs (AMD EPYC).", "Together these used 24 vCPU-minutes."]}}